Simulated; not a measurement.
{"formula": "NiSnSe4", "space_group": "Imma", "property": "Mössbauer parameters", "of": {"nucleus": "119Sn"}, "method": {"name": "r²SCAN", "program": "dft", "known_error": "In our tests its isomer shifts missed 27 measured ones by 0.12 mm/s on average, and its splittings were typically a quarter off, and too large for tin(II)."}, "notes": ["The parameters are for atoms at rest. Velocities are for the γ ray of 23.87 keV. The splitting has the sign of eQVzz, for the excited level's tabulated quadrupole moment Q of −132 mb (Stone, IAEA, INDC(NDS)-0833, 2021).", "The isomer shift is against CaSnO₃ or SnO₂, from the density at the nucleus by a straight line that is fitted to the measured shifts of 27 sites. How well it ranks similar crystals hasn't been tested.", "Spin–orbit coupling is left out, which can move the gradients at and beside Sn. In our tests it moved some heavy elements' by next to nothing, and Bi's in Bi₂Se₃ by over half."], "values": {"sites": {"Sn": {"isomer_shift_mm_per_s": 1.47, "quadrupole_splitting_mm_per_s": 0.2, "Vzz_1e21_V_per_m2": -2.38, "asymmetry": 0.25, "Vzz_axis": "at 37° to its shortest bond (to Se)"}}}, "structure": {"cell": {"a": 7.257, "b": 7.698, "c": 10.305}, "sites": [["Ni", "4c", 0.25, 0.25, 0.25], ["Sn", "4a", 0, 0, 0], ["Se", "8h", 0, 0.0414, 0.2582], ["Se", "8i", 0.2404, 0.25, 0.4874]], "relaxed_in": "r²SCAN", "starting_structure": "a calculated one from the Alexandria database"}, "ground_state": {"method": "r²SCAN", "program": "dft", "energy_above_hull_meV_per_atom": 77, "magnetic_order": "none"}, "notes_on_the_results": {"notes": ["By Löwdin's projections, Sn's valence shell holds 1.27 s and 2.09 p electrons, of which the p orbital along the axis of Vzz holds 0.71 electrons, and the two across it 0.69 each on average. These counts move charge from anions to cations, so they compare only between sites with like neighbours, and to about 0.03 electron. In our tests an imbalance of under 0.2 electron followed the gradient poorly. In a few test crystals an s electron was worth about +3.6 mm/s of shift, and a p electron −0.4."]}, "run_times": {"this_property": ["r²SCAN single point with electric field gradients, 2 runs (12 atoms): 15 s (7×7×7 k-mesh) and 22 s (9×9×9 k-mesh) on 16 vCPUs (Intel Xeon).", "r²SCAN single point (12 atoms, 7×7×7 k-mesh): 32 s on 16 vCPUs (Intel Xeon).", "Together these used 18 vCPU-minutes."]}}